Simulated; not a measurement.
{"formula": "Bi6SnSe10", "space_group": "R-3m", "property": "large polarons", "method": {"name": "r²SCAN+rVV10, by Fröhlich's model and Feynman's solution of it, from the band masses, the Born charges and the vibrations at Γ, with the response to a field in r²SCAN", "program": "dft", "known_error": "In our tests on six simple semiconductors and halides, the electrons' coupling lay within 20% of the value that follows from measurements in five (listed by Devreese, arXiv:cond-mat/0004497) and was half of it in CuCl (whose measured phonon we took from memory), and holes, edges of d or f bands and compounds of Pb, Bi or Po weren't tested."}, "notes": ["Spin–orbit coupling is left out. Where an edge is made of the levels of Bi or Sn or Se, other than s levels, it can change that carrier's mass severalfold, and the other values change with the mass.", "Masses are in electron masses, at the polar phonons' energy from each band edge, and α is the Fröhlich coupling. The model leaves out short-range forces, which can trap a carrier whatever its α.", "Here k is in the reciprocal vectors of the cell that is given.", "The remaining notes are on the crystal's structure and ground state.", "Without spin–orbit coupling, the gap in r²SCAN+rVV10 of a compound of Pb, Bi or Po can be far wider than the real one, as it is in PbTe and Bi₂Te₃.", "With spin–orbit coupling a gap in r²SCAN+rVV10 is usually too narrow, so it needn't be nearer the real one than the gap without."], "caution": "Some of these results are doubtful; see the notes after them.", "structure": {"cell": {"a": 4.154, "c": 98.286}, "sites": [["Bi", "6c", 0, 0, 0.2359], ["Bi", "6c", 0, 0, 0.2956], ["Bi", "6c", 0, 0, 0.4701], ["Sn", "3a", 0, 0, 0], ["Se", "6c", 0, 0, 0.0534], ["Se", "6c", 0, 0, 0.1171], ["Se", "6c", 0, 0, 0.1808], ["Se", "6c", 0, 0, 0.3512], ["Se", "6c", 0, 0, 0.415]], "relaxed_in": "r²SCAN+rVV10", "starting_structure": "a guess, made by putting other elements into another crystal's structure, and relaxing or resizing it with learned potentials"}, "values": {"electron_frohlich_coupling": 0.514, "electron_polaron_binding_meV": 9.3, "electron_polaron_mass_m_e": 0.2, "hole_frohlich_coupling": 0.724, "hole_polaron_binding_meV": 13, "hole_polaron_mass_m_e": 0.48, "mean_longitudinal_polar_phonon_meV": 18}, "ground_state": {"method": "r²SCAN+rVV10", "program": "dft", "energy_above_hull_meV_per_atom": 4, "magnetic_order": "none"}, "notes_on_the_results": {"notes": ["ε∞ is 17.05 and ε₀ is 74.2, and 1/ε∞ − 1/ε₀, as a mean over directions, is 0.0430. The longitudinal polar modes that screen most lie between 14 and 22 meV.", "Electrons, at the zone-boundary point k = (0, 0, 1.5): the conductivity mass is 0.18, and α uses ⟨√m⟩² = 0.19. Summed over the polar modes, α is 0.51, and with a mean phonon of 18 meV the length √(ħ/2mω) is 33.4 Å. The polaron is bound by 9.3 meV, and its mass is 0.20. With the band's anisotropy, the coupling adds to the polaron's mass, to first order, as α = 0.59 would in a round band. By direction and band, the masses run from about 0.13 to 0.59 or more, so one mass stands for them only roughly.", "Holes, at the zone-boundary point k = (0, 0, 1.5): the conductivity mass is 0.42, and α uses ⟨√m⟩² = 0.37. Summed over the polar modes, α is 0.72, and with a mean phonon of 18 meV the length √(ħ/2mω) is 23.6 Å. The polaron is bound by 13.3 meV, and its mass is 0.48. Another valley at a point near k = (0.29, 0, 0.29), 0.10 eV further from the gap, is left out.", "Each band within 0.12 eV of an edge is calculated out to 0.4 Å⁻¹ from it, and interpolated smoothly between the calculated directions. The conductivity mass is from the carriers' mean squared speed in those bands, by Boltzmann's weights. Their kT is set to two fifths of the phonons' energy, so that a parabolic band's current would be carried at that energy.", "For the coupling and the range of masses, a band is taken as a parabola in each direction, which understates α and the polaron's mass where it flattens further out. Where it doesn't reach the phonons' energy, the parabola is fitted where it comes nearest to that, and is rough. In the coupling, a split-off band counts by its Boltzmann factor at 300 K, or is left out if it's over 0.04 eV away and flat in some direction. A polaron's mass is the conductivity mass times the factor that Feynman's whole solution gives for the ellipsoid that best fits its band.", "The lowest vibration at Γ, at 13 cm⁻¹, is too near zero to tell whether the crystal would distort.", "With so narrow a calculated gap, ε∞ and a light band's mass can be far off, and the polarons' values with them.", "Spin–orbit coupling closes the gap in r²SCAN+rVV10, so these values, which leave it out, may be far off."]}, "run_times": {"this_property": ["r²SCAN+rVV10 finite-difference Γ-point phonons with their ground state (17 atoms, 100 k-points): 6.4 min on 16 vCPUs (Intel Xeon).", "r²SCAN DFPT permittivity and Born charges with their ground state (17 atoms, 100 k-points, further k-points of its own for the field's response): 3.9 min on 16 vCPUs (Intel Xeon).", "r²SCAN+rVV10 single point with band energies, 4 runs (17 atoms, 64 k-points): from 14 s to 30 s (both of those: bands at 11 k-points) on 16 vCPUs (Intel Xeon), summing to 83 s.", "Together these used 3.1 vCPU-hours."]}}